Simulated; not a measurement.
{"formula": "CeCdCl6", "space_group": "C2/m", "property": "band gap", "method": {"name": "HSE06, without phonons or spin–orbit coupling, but for the values that name the coupling", "program": "dft", "known_error": "In our three tests on gaps that end in an empty f level, HSE06 without spin–orbit coupling lay 0 to 1.1 eV above the measured optical gap."}, "notes": ["Coordinates of k are in the reciprocal axes of the conventional cell."], "values": {"band_gap_eV": 2.85, "gap_type": "indirect, but nearly direct", "valence_top_at": "zone-boundary point k = (0, 1, 0)", "conduction_bottom_at": "Γ", "least_direct_gap_eV": 2.87, "least_direct_gap_at": "zone-boundary point k = (0, 1, 0)", "band_gap_with_spin_orbit_eV": 2.76}, "structure": {"cell": {"a": 6.506, "b": 10.953, "c": 6.502, "beta": 107.71}, "sites": [["Ce", "2a", 0, 0, 0], ["Cd", "2d", 0, 0.5, 0.5], ["Cl", "4i", 0.2487, 0, 0.7532], ["Cl", "8j", 0.2478, 0.3355, 0.7465]], "relaxed_in": "r²SCAN+rVV10", "starting_structure": "a calculated one from the Alexandria database"}, "ground_state": {"method": "r²SCAN+rVV10", "program": "dft", "energy_above_hull_meV_per_atom": 54, "band_gap_eV": 1.59, "magnetic_order": "none"}, "notes_on_the_results": {"notes": ["The gap with spin–orbit coupling is HSE06's, less the 0.09 eV that the coupling takes from the gap in r²SCAN on this structure."]}, "run_times": {"this_property": ["HSE06 single point with band energies (8 atoms, 45 k-points, bands at 7 k-points): 76 s on 16 vCPUs (Intel Xeon).", "r²SCAN single point, 2 runs (8 atoms): 13 s (45 k-points) and 22 s (192 k-points) on 4 vCPUs (Intel Xeon).", "r²SCAN single point with band energies, 2 runs (8 atoms, 45 k-points): 11 s (bands at 32 k-points) and 21 s (bands at 108 k-points) on 4 vCPUs (Intel Xeon).", "r²SCAN+SOC single point with band energies (8 atoms, 45 k-points, with a search for the band edges over many further k-points): 19 s on 16 vCPUs (Intel Xeon).", "Together these used 30 vCPU-minutes.", "Of these, the runs added for a study of the band edges with spin–orbit coupling (methods run: r²SCAN, r²SCAN+SOC) used 9.5 vCPU-minutes.", "A calculation may also rest on runs that weren't added for it."]}}